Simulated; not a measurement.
{"formula": "Sr2AgAuP2", "space_group": "P-6m2", "property": "electric field gradients and quadrupole couplings", "method": {"name": "r²SCAN", "program": "dft", "known_error": "These runs use's own PAW data, which differ from the ground state's."}, "notes": ["The gradients are for atoms at rest. Vzz is the tensor's principal value of largest size. A coupling is the size of eQVzz/h, for the isotope's tabulated quadrupole moment Q (Stone, IAEA, INDC(NDS)-0833, 2021). A site's number counts its element's sites in the structure's order.", "Spin–orbit coupling is left out, which can move the gradients at and beside Au. In our tests it moved some heavy elements' by next to nothing, and Bi's in Bi₂Se₃ by over half."], "caution": "Some of these results are doubtful; see the notes after them.", "structure": {"cell": {"a": 4.373, "c": 8.411}, "sites": [["Sr", "2g", 0, 0, 0.2501], ["Ag", "1c", "1/3", "2/3", 0], ["Au", "1f", "2/3", "1/3", 0.5], ["P", "1d", "1/3", "2/3", 0.5], ["P", "1e", "2/3", "1/3", 0]], "relaxed_in": "r²SCAN", "starting_structure": "a calculated one from the Open Quantum Materials Database"}, "values": {"sites": {"Sr": {"Vzz_1e21_V_per_m2": -0.93, "asymmetry": 0.0, "isotope": "87Sr", "quadrupole_coupling_size_MHz": 6.88, "highest_NQR_line_MHz": 1.15}, "Ag": {"Vzz_1e21_V_per_m2": 23.9, "asymmetry": 0.0}, "Au": {"Vzz_1e21_V_per_m2": 52.8, "asymmetry": 0.0, "Vzz_axis": "along c", "isotope": "197Au", "quadrupole_coupling_size_MHz": 699, "highest_NQR_line_MHz": 349}, "P1": {"Vzz_1e21_V_per_m2": -6.77, "asymmetry": 0.0}, "P2": {"Vzz_1e21_V_per_m2": -3.28, "asymmetry": 0.0}}}, "ground_state": {"method": "r²SCAN", "program": "dft", "energy_above_hull_meV_per_atom": 2, "magnetic_order": "none"}, "notes_on_the_results": {"notes": ["By Löwdin's projections in the DFT code, Au's d orbitals hold 9.62 electrons, and dxy + dx²−y² − (dxz + dyz)/2 − dz² is −0.05, with z along the axis of Vzz. These counts move charge from anions to cations, so they compare only between sites with like neighbours, and to about 0.03 electron. A positive imbalance makes Vzz more positive, but uneven p orbitals, which aren't counted, often outweigh it.", "The gradient at Au is less sure than the known error says. Those of linear gold(I) were 11 to 38% too small, and those of square-planar gold(III) up to 1.9 mm/s off, most of all where the measured one is near zero.", "At Sr, Ag, P1 and P2, a coarser mesh of k-points may change the gradient by up to a quarter, or by 0.04 × 10²¹ V/m² where it is small."]}, "run_times": {"this_property": ["r²SCAN single point with electric field gradients (6 atoms, 3,610 k-points): 30 s on 4 vCPUs (Intel Xeon).", "r²SCAN single point with electric field gradients on a coarser k-mesh as a check (6 atoms, 1,800 k-points): 78 s on 4 vCPUs (Intel Xeon).", "r²SCAN single point (6 atoms, 726 k-points): 19 s on 4 vCPUs (AMD EPYC).", "Together these used 8.5 vCPU-minutes."]}}